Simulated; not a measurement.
{"formula": "HfGeO4", "space_group": "I4_1/a", "property": "point defect", "of": {"defect": "Ge on Hf's site"}, "method": {"name": "r²SCAN supercell at one k-point, searched from several starting structures in PBEsol, relaxed in VASP, given its energies by single points in our DFT code, corrected for its size, and set against HSE06's band edges, with VASP's changes of energy in a larger supercell of 192 atoms", "program": "VASP 6.6.1 for the supercells' structures, with our DFT code for their energies, our DFT code for the band edges and the permittivity, and pydefect 0.10.1 for the correction", "known_error": "This sort of defect wasn't checked systematically, but donors' levels deeper than 0.1 eV were 0.4 eV from measured ones on average, and anion vacancies' 0.6 eV, and localised holes were up to 0.8 eV too deep; formation energies were 0.5 eV off for Schottky and Frenkel pairs, nearly all in halides, and a like calculation of neutral oxygen vacancies was 0.8 eV off; those tests had no larger supercell. All those tests but the oxygen vacancies' had VASP's energies for the supercells, and not our DFT code's. The cells weren't relaxed again in our DFT code, which would usually change the energies only slightly. A capture's relaxation and emission peak are more sensitive to that."}, "notes": ["Charges from +4 to −2 were calculated, in a supercell of 96 atoms whose images lie 9.7 Å apart. There, at one mean-value k-point, away from Γ, VASP relaxed 37 defect structures with PBEsol, and then, with r²SCAN, the best at each charge that the defect held. A relaxation stops, often at its first step in the second functional, once it is predicted to gain under 4 meV more in the first or 8 meV in the second, and that gain is counted. One that runs out of steps may have up to 50 meV left. The size correction (after Kumagai and Oba) uses a static permittivity of 13.9 to 17.3 by axis.", "The remaining notes are on the crystal's structure and ground state.", "The gap in r²SCAN is typically 20 to 30% too narrow, by our tests."], "structure": {"origin_choice": 2, "cell": {"a": 4.854, "c": 10.52}, "sites": [["Hf", "4a", 0, 0.25, 0.125], ["Ge", "4b", 0, 0.25, 0.625], ["O", "16f", 0.1725, 0.0183, 0.2933]], "relaxed_in": "r²SCAN", "starting_structure": "a measured one from the Crystallography Open Database"}, "values": {"host_band_gap_eV": 6.21, "stable_charges": [4, 3, 1, 0, -2], "further_charges_may_be_stable": true, "transition_levels": [{"charges": "+4/+3", "above_valence_band_eV": 0.85, "below_conduction_band_eV": 5.37}, {"charges": "+3/+1", "above_valence_band_eV": 0.87, "below_conduction_band_eV": 5.34}, {"charges": "+1/0", "above_valence_band_eV": 0.88, "below_conduction_band_eV": 5.34, "kind": "hole localised at the defect"}, {"charges": "0/-2", "above_valence_band_eV": 3.77, "below_conduction_band_eV": 2.45}], "formation_energy_with_fermi_level_at_valence_band_top_eV": {"+4": -0.95, "+3": -0.1, "+2": 0.82, "+1": 1.64, "0": 2.52, "-1": 6.48, "-2": 10.05}, "formation_energy_with_fermi_level_in_mid_gap_eV": 2.52, "growth_for_these_energies": {"favours_the_defect": "most", "chemical_potentials_from_elements_at_0_K_eV": {"Ge": 0.0, "Hf": -6.06}, "in_equilibrium_with": ["solid GeO₂ from the Materials Project"]}, "opposite_growth": {"chemical_potentials_from_elements_at_0_K_eV": {"Ge": 0.0, "Hf": -5.84}, "in_equilibrium_with": ["solid HfO₂ from the Materials Project"], "adds_to_formation_energy_eV": 0.22}, "unpaired_electrons": {"+4": 0, "+3": 1, "+1": 1, "0": 0, "-2": 0}, "capture_of_a_carrier": {"charge_before": -2, "captures": "hole", "zero_phonon_line_eV": 3.57, "relaxation_energy_eV": 1.15, "mean_phonon_energy_meV": 54, "huang_rhys_factor": 21.3, "classical_barrier_to_nonradiative_capture_eV": 1.28, "emission_peak_if_radiative_eV": 2.42, "emission_width_at_300_K_eV": 0.66}}, "ground_state": {"method": "r²SCAN", "program": "our DFT code", "energy_above_hull_meV_per_atom": 0, "magnetic_order": "none"}, "notes_on_the_results": {"notes": ["Aligned by the mean electrostatic potential, HSE06's valence-band top lies 0.79 eV below r²SCAN's, and its conduction-band bottom 0.44 eV above r²SCAN's, whose gap is 4.99 eV with the supercell's settings. These values leave out spin–orbit coupling, which hardly changes the ground state's gap. Unless it is said below, a deep level stays put while those edges move, so its depth changes by that edge's shift.", "The formation energies and levels are from single points in our DFT code with r²SCAN, at the same k-point, on the structures that VASP relaxed: the perfect cell's and the defect's at charges of +4, +3, +2, +1, 0, −1 and −2, and also as the trapped hole distorts it. The elements' energies are our DFT code's too, as the chemical potentials are. The structures, the spins, the orbitals that decide which states count, the changes in the larger supercell and the relaxation that follows a capture are VASP's. So are r²SCAN's own gap and band edges above, and the energy by which the perfect crystal traps a carrier, which therefore compares only roughly with the energies here.", "With r²SCAN, VASP also relaxed the states that are stable or nearly so in a larger supercell, of 192 atoms whose images lie 13.7 Å apart, and corrected them likewise. That changed their energies by +0.34 eV at +4, +0.22 eV at +3, +0.12 eV at +2, −0.01 eV at +1, −0.03 eV at +1 with the hole trapped, −0.01 eV at 0, +0.02 eV at −1 and +0.07 eV at −2. The results include those changes, while the structures, the relaxation that follows a capture and any other state's energy are the first cell's. Counting from the valence-band top, the first cell alone gave (+4/0) at 0.95 eV; (0/−2) at 3.73 eV. A still larger cell might move (+4/+3) and (+3/+1) by up to as much again, either way.", "The level (+3/+1) takes more than one electron at once, but there the charge +2 lies 0.05 eV higher, so near that a negative U isn't shown. At the level (+1/0) the hole is localised on a single O (one with 2 Ge and 1 Hf neighbours). Its energy is taken from the orbital that it empties, in the distorted cell with that orbital filled, since r²SCAN would spread it out, and moves with the valence-band top from r²SCAN to HSE06. The level (0/−2) takes more than one electron at once (negative U), and there the charge −1 lies 0.20 eV higher.", "At a charge of 0, it has 6 O at 1.93 to 2.04 Å, where Hf had 8 O at 2.13 to 2.26 Å (of which 2 O are now 2.62 Å away), and lies 0.3 Å off the site. At a charge of −2, it has 8 O at 2.31 to 2.38 Å, where Hf had 8 O at 2.13 to 2.26 Å. At a charge of +3, with one unpaired electron and 74% of the atoms' spin on two O, it has 6 O at 1.86 to 1.99 Å, where Hf had 8 O at 2.13 to 2.26 Å (of which 2 O are now 2.83 Å away), and lies 0.5 Å off the site, and one O atom has moved 1.4 Å off its site, and two O have formed a bond of 1.45 Å. At a charge of +4, it has 6 O at 1.83 to 2.03 Å, where Hf had 8 O at 2.13 to 2.26 Å (of which 2 O are now 2.78 Å away), and lies 0.6 Å off the site, and one O atom has moved 1.3 Å off its site, and two O have formed a bond of 1.43 Å. At a charge of +1 the defect has the localised hole. 60% of its orbital is on one O, with 21% on another O nearby. The first O's 2 bonds to Ge, of 1.80 to 2.04 Å, lengthen by between 0.03 and 0.90 Å, and its bond to Hf, of 2.12 Å, shortens by 0.05 Å. The O moves 0.50 Å relative to those neighbours. A bond forms between one Ge and one O, which close from 2.62 to 1.99 Å. A bond breaks between one Ge and one O, which part from 2.04 to 2.95 Å.", "At a charge of −2 the defect can capture a hole from the valence-band top, which frees 3.57 eV. The atoms then move, by 2.5 amu^½ Å in mass-weighted distance, and give 1.15 eV to phonons, so the emission peaks at 2.42 eV. Of that relaxation, 0.29 eV is the correction for the cell's size, mostly for the ions' polarisation beyond it. The motion and its forces are only those within the cell. By the forces that set off that motion, the phonons' mean energy is 54 meV, and so the Huang–Rhys factor is 21. That makes the band 0.58 eV wide at half its height in the cold, and 0.66 eV at 300 K. The two states' parabolas cross 1.3 eV up, which is the classical barrier to capture without light. Any error in HSE06's gap passes into these energies. This capture is at the level (−1/−2), 3.57 eV above the valence-band top and 2.64 eV below the conduction-band bottom. That isn't among the levels above, since the state at a charge of −1 misses being stable by 0.20 eV where it comes nearest. In that state, with one unpaired electron and 41% of the atoms' spin on one Ge, it has 8 O at 2.14 to 2.32 Å, where Hf had 8 O at 2.13 to 2.26 Å. Stiff modes rule the phonons' mean energy, so the Huang–Rhys factor is a lower bound. The hole is taken from its band's edge, though by this method it first traps itself in this crystal, by 0.50 eV, which would lower the zero-phonon line by as much. In our tests in GaN, this method's emission peaks were 0.15 to 0.9 eV too low.", "By this method a hole also traps itself in the perfect crystal, by 0.50 eV, so no more than the rest of its depth binds it to the defect.", "O₂ is taken as no richer than at 1000 K and 1 bar, and all else is at 0 K. With the Fermi level less than 0.24 eV above the valence-band top, or less than 1.19 eV below the conduction-band bottom, its energy is below zero, so it would form until it had pushed the Fermi level back.", "By this method, but for the move of the valence-band top to HSE06's, the last hole at a charge of +4 and +3 is bound hardly more deeply, if at all, than one that traps itself in the perfect crystal, which gains 0.50 eV with its self-interaction avoided. So it may belong or pass to the host, and those charges may not be stable. An electron that might trap itself beside it wasn't sought. This Ge has no valence electron left to give once the defect's charge is 0, so at +4 the further holes are on the host's atoms. Only the nearest neighbours are listed, so longer bonds may be left out. HSE06 often makes so wide a gap too narrow, by a few tenths of an eV or, in the widest, by over 2 eV, so levels may lie further from one edge or both than is given, and one just inside the true gap may be missed. The edges' error also passes into the formation energies of charged states, and of those with a shallow or localised carrier."]}, "run_times": {"this_property": ["Our DFT code, r²SCAN single point, 10 runs: from 5 s (12 atoms, 75 k-points) to 3.6 min (96 atoms, 1 k-point, spin-polarised, charged cell) on 4 vCPUs (Intel Xeon), summing to 16 min.", "Our DFT code, HSE06 single point with band energies (12 atoms, 4×4×4 k-mesh, bands at 2 k-points): 31 s on 16 vCPUs (AMD EPYC).", "Our DFT code, r²SCAN single point with band energies (12 atoms, 147 k-points, bands at 4 k-points): 5 s on 4 vCPUs (Intel Xeon 6975P-C).", "Our DFT code, r²SCAN DFPT Γ-point phonons, permittivity and Born charges with their ground state (12 atoms, 75 k-points, further k-points of its own for the field's response): 48 s on 4 vCPUs (Intel Xeon 6975P-C).", "pydefect, finite-size charge corrections, 59 runs: 1 to 8 s each on 4 vCPUs, summing to 2.8 min.", "Our DFT code, r²SCAN single point with band energies (12 atoms, 147 k-points, bands at 18 k-points): 19 s on 4 vCPUs (Intel Xeon).", "Its runs, timed or not, include those on the perfect crystal, and any on an element, but not those behind its hull of competing phases."]}}